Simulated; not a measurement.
{"formula": "V5Ir4Pd", "space_group": "P4/mmm", "property": "plasma frequency and Fermi velocity", "method": {"name": "r²SCAN", "program": "The DFT code and BoltzTraP2 26.3.1", "known_error": "In our tests on 28 metals, its plasma frequencies missed the measured ones by 13% in the median and were mostly too high, most of all in the magnets Fe and FeSn, at 1.7 and 2.6 times the measured."}, "notes": ["BoltzTraP2 interpolated the bands from 1300 irreducible k-points. The sums over the Fermi surface are at 300 K, without spin–orbit coupling. The plasma frequency is Drude's, unscreened. All electrons are taken to have one mean free path λ, which isn't calculated. Correlations that make electrons heavier are left out.", "These are the figures of the magnetic order that is given, and can change much with that order.", "The remaining notes are on the crystal's structure and ground state.", "r²SCAN can give a metal moments that are too large, or that the real one lacks, and can choose the wrong order."], "structure": {"cell": {"a": 2.733, "c": 18.434}, "sites": [["V", "1a", 0, 0, 0], ["V", "2g", 0, 0, 0.1981], ["V", "2g", 0, 0, 0.3947], ["Ir", "2h", 0.5, 0.5, 0.0986], ["Ir", "2h", 0.5, 0.5, 0.2967], ["Pd", "1d", 0.5, 0.5, 0.5]], "relaxed_in": "r²SCAN", "starting_structure": "a calculated one from the Alexandria database"}, "values": {"plasma_frequency_eV": 5.07, "rms_fermi_velocity_1e5_m_per_s": 3.8, "resistivity_times_mean_free_path_1e-16_ohm_m2": 7.96, "lowest_plasma_frequency_eV": 3.78, "highest_plasma_frequency_eV": 5.61, "resistivity_times_mean_free_path_along_best_axis_1e-16_ohm_m2": 6.45, "resistivity_times_mean_free_path_along_worst_axis_1e-16_ohm_m2": 15.0}, "ground_state": {"method": "r²SCAN", "program": "dft", "energy_above_hull_meV_per_atom": 66, "magnetic_order": "antiferromagnetic"}, "notes_on_the_results": {"notes": ["The plasma frequency is 5.61 eV in the ab plane and 3.78 along c, with a root mean square of 5.07. On their own k-mesh, these sums have 0.94 states per eV and atom at the Fermi level.", "The resistivity times λ is 6.45 × 10⁻¹⁶ Ω m² in the ab plane and 15.0 along c, with a harmonic mean of 7.96."]}, "run_times": {"this_property": ["r²SCAN single point with band energies, 18 runs (20 atoms, 392 k-points, spin-polarised): from 55 s (bands at 160 k-points) to 2.8 min (bands at 257 k-points) on 16 vCPUs, summing to 32 min.", "BoltzTraP2, band interpolation and Boltzmann transport, 5 runs (20 atoms, 42 bands): from 5 s (40 irreducible k-points) to 22 s (1,300 irreducible k-points) on 4 vCPUs (Intel Xeon), summing to 55 s.", "Together these used 8.5 vCPU-hours."]}}